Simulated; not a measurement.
{"formula": "Ba3Ru2O7", "space_group": "I4/mmm", "property": "surface energy and work function", "of": {"face": "(1 0 3)", "terminations": ["O, with Ba at 0.23 Å and RuO at 0.99 Å beneath it as cut", "O, with RuO at 0.99 Å beneath it as cut"]}, "method": {"name": "r²SCAN on a slab", "program": "dft", "known_error": "In our r²SCAN tests on four faces of Fe and Ni, work functions were 0.25 to 1.0 eV too low, and Fe's mean surface energy matched measurement; other magnets' are untested."}, "notes": ["The slab was started in the crystal's magnetic order, and no other was tried at the face.", "The surface stress is rough: in our test on one face of a metal, it went from 0.8 to 1.9 N/m with the mesh and the thickness.", "The moments are sizes, for each element's outermost atoms, however deep those lie. Each is within a sphere whose radius is about 0.4 of its atom's shortest bond, so a change in that bond at the face changes the value by that alone.", "The cut isn't flat, but goes round some atoms.", "The cut breaks 28.4 Ba–O (2.72 to 2.85 Å) and 4.1 Ru–O (2.02 Å) bonds per nm², for the two new faces together.", "The slab's two sides differ, so its energy and stress are their means, and any pair of numbers is in the order of the terminations.", "The slab is bare and stoichiometric. A learned potential (PET-OMat) chose its cut and starting positions, from which r²SCAN relaxed it, with its middle held. A reconstruction may have been missed, and no other thickness was tried.", "The remaining notes are on the crystal's structure and ground state.", "Without a U, r²SCAN can turn an insulating oxide or halide with moments into a metal.", "r²SCAN can give a metal moments that are too large, or that the real one lacks, and can choose the wrong order."], "caution": "Some of these results are doubtful; see the notes after them.", "values": {"mean_surface_energy_J_per_m2": 1.24, "work_function_eV": [2.55, 4.48], "mean_tensile_surface_stress_averaged_over_directions_N_per_m": 0.4, "outer_atoms_move_out_from_slab_middle_A": [{"O": -0.15}, {"O": -0.17}], "moment_within_spheres_of_topmost_atoms_μB": [{"Ru": 1.53}, {"Ru": 1.74}], "their_moment_within_spheres_in_the_crystal_μB": [{"Ru": 1.14}, {"Ru": 1.14}]}, "structure": {"cell": {"a": 4.032, "c": 21.226}, "sites": [["Ba", "2a", 0, 0, 0], ["Ba", "4e", 0, 0, 0.1833], ["Ru", "4e", 0, 0, 0.4051], ["O", "2b", 0, 0, 0.5], ["O", "4e", 0, 0, 0.3112], ["O", "8g", 0, 0.5, 0.095]], "relaxed_in": "r²SCAN", "starting_structure": "a calculated one, made by putting other elements into a structure from the Materials Project or the Crystallography Open Database and relaxing it with the learned potential PET-OMat", "slab": {"atoms": 36, "thickness_A": 10.5, "surface_cell": {"a": 4.03, "b": 12.38, "gamma": 99.4}}}, "ground_state": {"method": "r²SCAN", "program": "dft", "energy_above_hull_meV_per_atom": 10, "magnetic_order": "ferromagnetic", "kind_of_order_is_decided_in_this_method": false}, "notes_on_the_results": {"notes": ["Those differ slightly, which adds to the error of any difference between the runs, and can by itself fail a check.", "Another cut of this face gives 1.26 J/m².", "Another cut of this face, which the learned potential puts about as low or lower, wasn't calculated to the end or failed a check.", "The remaining notes are on the crystal's structure and ground state.", "The magnetic order is undecided, since the lowest states are too close to rank with confidence.", "The ground state leaves out spin–orbit coupling, which is strong on Ru, and can change or remove the moments, and with them the order and any gap."]}, "run_times": {"this_property": ["The learned potential PET-OMat, first guess at the structure, which DFT may not use (12 atoms): 11 s on 4 vCPUs (AMD EPYC).", "The learned potential PET-OMat, screening and relaxations of candidate slabs, 4 runs: from 94 s (at most 96 atoms, 1 face) to 3.9 min (at most 96 atoms, 12 faces) on 16 vCPUs, summing to 9.2 min.", "r²SCAN relaxation in a fixed cell (12 atoms, 81 k-points, spin-polarised, cell with vacuum, 4 steps): 24 s on 4 vCPUs (Intel Xeon 6975P-C).", "r²SCAN relaxation in a fixed cell (72 atoms, 20 k-points, spin-polarised, cell with vacuum, 6 steps): 11 s on one H100 GPU.", "r²SCAN relaxation in a fixed cell, 2 runs (spin-polarised, cell with vacuum, 7 steps): 2.5 min (72 atoms, 18 k-points) and 8.0 min (36 atoms, 27 k-points) on 16 vCPUs.", "r²SCAN single point, 2 runs (12 atoms, spin-polarised): 28 s (196 k-points, cell with vacuum) and 3.2 min (1,372 k-points) on 4 vCPUs.", "r²SCAN single point, 7 runs (spin-polarised): from 48 s (12 atoms, 1,330 k-points) to 3.7 min (72 atoms, 35 k-points, cell with vacuum) on 16 vCPUs (AMD EPYC), summing to 16 min.", "r²SCAN relaxation in a fixed cell (36 atoms, 27 k-points, spin-polarised, cell with vacuum, 10 steps): 29 min on 16 vCPUs (Intel Xeon).", "Together these used 18 vCPU-hours and 11 s of an H100.", "These runs were for 5 cuts of its faces together."]}}